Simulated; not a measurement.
{"formula": "W2MoS6", "space_group": "P-6m2", "property": "orbital make-up of the electronic states", "method": {"name": "r²SCAN+rVV10, with Löwdin's projections of the states", "program": "our DFT code", "known_error": "In our tests on 61 crystals, our DFT code and VASP agreed within 0.05 eV on a centre and 1 point on a share nine times in ten, but another choice of orbitals often changes a share by 10 to 60% of itself, and typically moves a centre by 0.1 eV, or by 0.3 for an early metal's d and 0.7 for a metal's p."}, "notes": ["Our DFT code projects the states on free atoms' orbitals, made orthogonal by Löwdin's method, and our own script averages over energy, so counts and shares are approximate.", "A shell's centre is the mean energy of the middle 80% of its filled states, over all its element's atoms, and its marks are the means around their 10% and 90% points. Its count includes its share of the bonds, so a formally empty shell has one too.", "Energies are from the valence-band top, and states are counted down to −17 eV. A shell may have gaps between its marks, so its centre is a mean and needn't be a level. Weight in a distant band can pull a mark far out, and the centre too.", "The shares of the highest filled and the lowest empty state are means over any states that are degenerate with them. Those within 0.3 eV can differ, since a flatter band nearby can outweigh that state.", "The rest of the states lies in shells that aren't named, such as most elements' outer s, or in no orbital, as between the atoms. Most metals' empty p shells aren't projected on, so their neighbours' counts and shares take in part of that weight.", "These states are calculated without spin–orbit coupling, which would split W 5d."], "caution": "The crystal's structure or ground state is in some doubt; see the notes after the results.", "structure": {"cell": {"a": 3.17, "c": 19.291}, "sites": [["W", "2g", 0, 0, 0.3231], ["Mo", "1c", "1/3", "2/3", 0], ["S", "2g", 0, 0, 0.0807], ["S", "2h", "1/3", "2/3", 0.2421], ["S", "2h", "1/3", "2/3", 0.4041]], "relaxed_in": "r²SCAN+rVV10", "starting_structure": "a calculated one from the Alexandria database"}, "values": {"filled_shells": {"W 5d": {"electrons_per_atom": 4.9, "centre_eV": null, "lower_mark_eV": null, "upper_mark_eV": -1.1}, "Mo 4d": {"electrons_per_atom": 5.1, "centre_eV": -3.73, "lower_mark_eV": null, "upper_mark_eV": -1.3}, "S 3p": {"electrons_per_atom": 4.3, "centre_eV": -4.05, "lower_mark_eV": -6.5, "upper_mark_eV": -1.9}}, "shares_within_0.3_eV_of_the_valence_band_top_percent": {"W 5d": 42, "S 3p": 35, "Mo 4d": 17, "the rest": 6}, "shares_within_0.3_eV_of_the_conduction_band_bottom_percent": {"Mo 4d": 51, "S 3p": 30, "W 5d": 11, "the rest": 7}, "shares_of_the_highest_filled_state_percent": {"W 5d": 40, "S 3p": 34, "Mo 4d": 20, "the rest": 6}, "shares_of_the_lowest_empty_state_percent": {"Mo 4d": 80, "S 3p": 13, "the rest": 7}}, "ground_state": {"method": "r²SCAN+rVV10", "program": "our DFT code", "energy_above_hull_meV_per_atom": 8, "magnetic_order": "none"}, "notes_on_the_results": {"notes": ["Part of W 5d lies far down, among the s bands, which pull its lower mark down to −9.6 eV, and can pull its centre too, which comes out at −3.86 eV, so neither is given as a value.", "Part of Mo 4d lies far down, among the s bands, which pull its lower mark down to −9.0 eV, so that isn't given as a value.", "The remaining notes are on the crystal's structure and ground state.", "At its size, the gap in r²SCAN+rVV10 is typically 20 to 40% too narrow, by our tests, and can be under half the real one."]}, "run_times": {"this_property": ["Our DFT code, r²SCAN+rVV10 single point with density of states (9 atoms, 243 k-points, 1,200-point k-mesh for the density of states): 14 s on 16 vCPUs (AMD EPYC)."]}}